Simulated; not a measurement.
{"material": "amorphous Nd₀.₇Ta₀.₃O₁.₈ on GaN", "family": "amorphous insulators on GaN and silicon carbide", "design": {"channel": "GaN", "host": "Nd", "guest": "Ta", "share": 0.3, "nitrogen": 0}, "what": "band alignment of amorphous Nd₀.₇Ta₀.₃O₁.₈ on GaN(0001)", "method": "The line-up is the mean of 10 stacks in r²SCAN, and the insulator's edges are the median of 6 vibrating cells in dielectric-dependent PBE0. All were quenched with the learned potential PET-MAD. The channel's edges are HSE06's, with spin–orbit coupling. The code is our DFT code, but for the channel's lattice and spin–orbit shift and the permittivity, which are VASP's. The interfaces are abrupt, with no interlayer. A stack has a gap if r²SCAN gives it over 0.3 eV at its one k-point. The others are averaged in, and the barriers are unsound if they are the majority. The optical permittivity is from r²SCAN in VASP.", "check_against_measurements": {"summary": "Barriers for holes were compared with 18 photoemission values from three groups, mostly of simple oxides on GaN. A change of insulator within one group's values was 0.63 eV off, against 1.03 eV for predicting no change, but among the metal oxides alone it was hardly better than predicting no change. Barriers for electrons failed the same check (1.6 eV off, no better than no change), and oxynitrides, the interface's own dipole and the other properties are unchecked.", "properties": {"barrier for holes": {"bar": "missed, with an error in a change of 0.63 eV, where 0.5 was allowed and predicting no change gives 1.03", "least_change_taken_as_resolved": "0.65 eV"}}, "failed": {"barrier for electrons": "an error in a change of 1.63 eV, against a bar of 0.50 and 1.60 for predicting no change"}}, "caveats": ["The learned potential treated Nd as La. DFT has Nd with its 4f shell in the core, so the edges leave out any 4f levels.", "The hybrid's gaps of these glasses can miss those of real films by about 2 eV either way. Silica's is 9.9 eV against a measured 8.9 (Afanas'ev and Stesmans, 2000), and MgO's barriers on GaN are 2.3 eV for holes and 0.1 for electrons, against a measured 1.2 and 2.8 (Supardan and colleagues, 2019)."], "caution": "Some of these results are doubtful; see the notes after them.", "percent_of_stacks_with_a_gap": 100.0, "channel_gap_ev": 3.154, "values": {"electron_barrier_ev": 1.706, "hole_barrier_ev": 0.677, "insulator_gap_ev": 5.537, "density_g_cm3": 7.256, "optical_permittivity": 4.145}, "standard_errors_of_sampling": {"electron_barrier_ev": 0.121, "hole_barrier_ev": 0.103, "insulator_gap_ev": 0.109, "density_g_cm3": 0.089, "optical_permittivity": 0.041}, "definitions": "The barrier for holes is the channel's valence edge less the insulator's, and that for electrons is the insulator's conduction edge less the channel's. By our own rule, the glass's valence edge passes over one filled level for every 20 anions, which in oxides usually puts it 0.2 to 0.7 eV under the highest, and with nitrogen can put it further. Its conduction edge passes over up to as many empty levels that are spread over fewer than ten atoms.", "notes_on_the_results": {"known_limit": "Against 12 measured cases on GaN and SiC, ten of this method's conduction edges were within about 0.8 eV, as often high as low. MgO's was about 3 eV too low, and that of an oxide of Al and Ti 1.5 eV too high. So a change in the barrier for electrons between insulators was no better than predicting none. Where our DFT code holds a lanthanide's 4f shell in the core, it uses pslibrary's PAW files with an added f projector. That projector was set by agreement with VASP, so a repeat in VASP isn't wholly independent. "}, "run_times": ["r²SCAN and HSE06 on the channel's crystal in our DFT code (4 atoms): 11 s on 16 vCPUs (Intel Xeon).", "melt, quench and vibrations of the glass with PET-MAD, 6 runs (95 atoms): 1,737 to 1,846 s each on 4 vCPUs (AMD EPYC).", "r²SCAN relaxation of the glass in our DFT code, 6 runs (95 atoms): 216 to 646 s each on 16 vCPUs (AMD EPYC, Intel Xeon).", "levels of the glass in our DFT code, once with HSE06 and twice with dielectric-dependent PBE0, 6 runs (95 atoms): 263 to 421 s each on 16 vCPUs (AMD EPYC, Intel Xeon).", "melt and quench of the insulator on the channel with PET-MAD, 10 runs (278 atoms): 672 to 1,370 s each on 16 vCPUs (AMD EPYC, Intel Xeon).", "r²SCAN relaxation of the stack in our DFT code, 10 runs (368 atoms): 558 to 1,104 s each on 16 vCPUs (AMD EPYC, Intel Xeon)."]}